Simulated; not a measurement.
{"formula": "Nb3Ir2Se10", "space_group": "P-1", "property": "Mössbauer parameters", "of": {"nucleus": "193Ir"}, "method": {"name": "r²SCAN+rVV10", "program": "dft", "known_error": "These runs use's own PAW data, which differ from the ground state's."}, "notes": ["Spin–orbit coupling is left out, which can move the gradients at and beside Ir. In our tests it moved some heavy elements' by next to nothing, and Bi's in Bi₂Se₃ by over half."], "structure": {"cell": {"a": 5.857, "b": 7.239, "c": 8.834, "alpha": 109.62, "beta": 109.1, "gamma": 89.69}, "sites": [["Ir", "2i", 0.3712, 0.7943, 0.7918], ["Nb", "1a", 0, 0, 0], ["Nb", "2i", 0.1554, 0.3658, 0.3574], ["Se", "2i", 0.018, 0.9747, 0.6984], ["Se", "2i", 0.1956, 0.4425, 0.6932], ["Se", "2i", 0.229, 0.3518, 0.0897], ["Se", "2i", 0.4038, 0.8616, 0.0992], ["Se", "2i", 0.4092, 0.7317, 0.5036]], "relaxed_in": "r²SCAN+rVV10", "starting_structure": "a calculated one from the Materials Project"}, "values": {"sites": {"Ir": {"isomer_shift_mm_per_s": -0.96, "quadrupole_splitting_mm_per_s": 2.51, "Vzz_1e21_V_per_m2": 15.9, "asymmetry": 0.4, "Vzz_axis": "at 30° to its shortest bond (to Se)"}}}, "ground_state": {"method": "r²SCAN+rVV10", "program": "dft", "energy_above_hull_meV_per_atom": 102, "magnetic_order": "none"}, "notes_on_the_results": {"notes": ["The parameters are for atoms at rest. Velocities are for the γ ray of 73 keV. The splitting has the sign of eQVzz, for the ground level's tabulated quadrupole moment Q of +751 mb (Stone, IAEA, INDC(NDS)-0833, 2021).", "By Löwdin's projections in the DFT code, Ir's d orbitals hold 7.86 electrons, and dxy + dx²−y² − (dxz + dyz)/2 − dz² is +0.05, with z along the axis of Vzz. These counts move charge from anions to cations, so they compare only between sites with like neighbours, and to about 0.03 electron. A positive imbalance makes Vzz more positive, but uneven p orbitals, which aren't counted, often outweigh it.", "The isomer shift is against Ir metal, from the density at the nucleus by a straight line that is fitted to the measured shifts of 7 sites. So few sites make the known error itself unsure, and five of them are complex ions, which we calculated in salts of our own choice."]}, "run_times": {"this_property": ["r²SCAN+rVV10 single point with electric field gradients (15 atoms, 630 k-points): 2.0 min on 16 vCPUs (Intel Xeon).", "r²SCAN+rVV10 single point with electric field gradients on a coarser k-mesh as a check (15 atoms, 330 k-points): 2.0 min on 16 vCPUs (Intel Xeon).", "r²SCAN+rVV10 single point (15 atoms, 330 k-points): 1.7 min on 16 vCPUs (Intel Xeon).", "Together these used 91 vCPU-minutes."]}}